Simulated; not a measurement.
{"formula": "RbMgAsO4·6H2O", "space_group": "Pmn2_1", "property": "effective masses", "method": {"name": "r²SCAN+rVV10 without spin–orbit coupling or phonons, as the bare bands' conductivity masses, averaged over each edge's carriers at 300 K", "program": "The DFT code and BoltzTraP2 26.3.1", "known_error": "We have no test on bands as narrow as its holes', whose masses depend strongly on the functional, and whose real carriers often hop as small polarons, while in our tests the electrons' masses of 12 semiconductors were 8% off HSE06's."}, "notes": ["The layers lie in the ac plane.", "A carrier's mass is the harmonic mean over directions.", "The distance to the next band is the least at one k-point, among the states within 0.1 eV of the edge.", "Values are capped at 50 mₑ. A heavier mass is only rough, and the interpolation's noise can make it far too light.", "Coordinates of k are in the reciprocal axes of the conventional cell.", "The remaining notes are on the crystal's structure and ground state.", "The gap in r²SCAN+rVV10 is typically 20 to 30% too narrow, by our tests."], "values": {"electron_mass_mₑ": 0.51, "electron_masses_by_direction_mₑ": {"along a": 0.5, "along c": 0.51, "along b": 0.53}, "electron_mass_within_layers_mₑ": 0.51, "electron_density_of_states_mass_mₑ": 0.51, "effective_density_of_conduction_states_at_300_K_per_cm3": 9.1e+18, "conduction_bottom_at": "Γ", "distance_to_the_next_conduction_band_eV": 0.98, "hole_mass_mₑ": 18, "hole_masses_by_direction_mₑ": {"along b": 7.5, "along a": 48, "along c": "over 50"}, "hole_mass_within_layers_mₑ": "over 50", "hole_density_of_states_mass_mₑ": 16, "effective_density_of_valence_states_at_300_K_per_cm3": 1.6e+21, "valence_top_at": "near k = (0.38, 0.5, 0.06)", "distance_to_the_next_valence_band_eV": 0.0}, "structure": {"cell": {"a": 6.858, "b": 6.162, "c": 11.398}, "sites": [["Rb", "2a", 0, 0.1627, 0.01], ["Mg", "2a", 0, 0.1069, 0.3526], ["H", "2a", 0, 0.6564, 0.3855], ["H", "2a", 0, 0.7729, 0.5117], ["H", "4b", 0.1153, 0.4863, 0.235], ["H", "4b", 0.1776, 0.6998, 0.9221], ["H", "4b", 0.1773, 0.9076, 0.7052], ["H", "4b", 0.204, 0.2805, 0.5396], ["H", "4b", 0.2409, 0.8541, 0.2194], ["As", "2a", 0, 0.5219, 0.7174], ["O", "2a", 0, 0.4213, 0.2757], ["O", "2a", 0, 0.5493, 0.8642], ["O", "2a", 0, 0.7701, 0.6523], ["O", "2a", 0, 0.7968, 0.4249], ["O", "4b", 0.2037, 0.3916, 0.6723], ["O", "4b", 0.2092, 0.0081, 0.2355], ["O", "4b", 0.2233, 0.2087, 0.4626]], "relaxed_in": "r²SCAN+rVV10", "starting_structure": "a calculated one from the Materials Project"}, "ground_state": {"method": "r²SCAN+rVV10", "program": "dft", "energy_above_hull_meV_per_atom": 0, "magnetic_order": "none"}, "notes_on_the_results": {"notes": ["Holes, whose edge lies at a point near k = (0.38, 0.5, 0.06): 7.51 mₑ along b, 47.7 along a and 68 along c, with a harmonic mean of 17.8. Within the layers the mass runs from 47.7 mₑ along a to 68 along c, with a harmonic mean of 56, or 48.8 with the heavier counted as 50. Their density-of-states mass, with all bands and valleys, is 16.0 mₑ. At the edge's own wavevector, the next band lies 0.02 eV lower. Among the states within 0.1 eV of the edge, that vertical distance falls to zero."]}, "run_times": {"this_property": ["r²SCAN+rVV10 single point with band energies, 6 runs (50 atoms, 24 k-points): from 11 s (bands at 1 k-point) to 2.7 min (bands at 320 k-points) on 16 vCPUs (AMD EPYC), summing to 6.3 min.", "BoltzTraP2, band interpolation and Boltzmann transport (50 atoms, 7 bands, 239 irreducible k-points): 4 s on 4 vCPUs (Intel Xeon).", "Together these used 1.7 vCPU-hours."]}}